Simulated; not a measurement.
{"formula": "C13H13Cl4N2OSb", "space_group": "P-1", "property": "relaxed structure and formation energy", "method": {"name": "r²SCAN+rVV10", "program": "dft", "known_error": "On molecular and organic crystals with hydrogen in our tests, none with a Hubbard U, it put 14 formation energies 0.1 eV per atom below their measured enthalpies, and made volumes 5% too small, on average. Its competing phases and elements may have used any of our builds. Put on one zero, their energies agreed within 0.13 meV per atom in nine of ten, but about one magnetic run in fifty ended in another state."}, "notes": ["The values with spin–orbit coupling rest on a further run, with no atom moved. All the others leave it out.", "The hull is built from a list of measured and predicted phases of these elements, in the same method. Most of those were relaxed by a learned potential and then loosely by DFT, which in a few left the potential's cell as it was.", "The formation energy leaves out zero-point energy, which matters with so much hydrogen, and in our tests those of compounds rich in N–H bonds lay 0.06 to 0.19 eV per atom below their measured enthalpies.", "The cohesive energy is relative to free atoms, and not to free molecules.", "An organic compound can lie far above the hull and still keep, since its bonds change only over high barriers.", "The groups are judged by their atoms' distances, and leave out bonds to metals.", "A label such as N1 counts that element's sites, in the structure's order.", "Our list of phases has no other structure of this formula, so none was compared.", "In a crystal of molecules, the gap in r²SCAN+rVV10 was typically 35 to 45% narrower than by G₀W₀ in our tests."], "structure": {"cell": {"a": 7.294, "b": 9.807, "c": 12.298, "alpha": 77.98, "beta": 72.33, "gamma": 74.4}, "sites": [["N", "2i", 0.0884, 0.1491, 0.1759], ["N", "2i", 0.1124, 0.1739, 0.9459], ["H", "2i", 0.014, 0.7594, 0.6748], ["H", "2i", 0.0066, 0.239, 0.1354], ["H", "2i", 0.0532, 0.2835, 0.7944], ["H", "2i", 0.1634, 0.0288, 0.4362], ["H", "2i", 0.1475, 0.5753, 0.0418], ["H", "2i", 0.1847, 0.4224, 0.9743], ["H", "2i", 0.2416, 0.5709, 0.8008], ["H", "2i", 0.2406, 0.0877, 0.6778], ["H", "2i", 0.3536, 0.8162, 0.3371], ["H", "2i", 0.3864, 0.5023, 0.9578], ["H", "2i", 0.4051, 0.8562, 0.7741], ["H", "2i", 0.467, 0.6994, 0.1598], ["H", "2i", 0.4862, 0.7158, 0.9521], ["Sb", "2i", 0.3127, 0.4254, 0.4389], ["C", "2i", 0.0746, 0.1464, 0.2867], ["C", "2i", 0.1275, 0.1833, 0.8349], ["C", "2i", 0.1715, 0.0273, 0.3472], ["C", "2i", 0.1926, 0.0382, 0.117], ["C", "2i", 0.2038, 0.0502, 0.9974], ["C", "2i", 0.2281, 0.5235, 0.9657], ["C", "2i", 0.2328, 0.0718, 0.7689], ["C", "2i", 0.2769, 0.9105, 0.2917], ["C", "2i", 0.2888, 0.9128, 0.175], ["C", "2i", 0.3118, 0.9311, 0.9396], ["C", "2i", 0.324, 0.9451, 0.8216], ["C", "2i", 0.395, 0.7951, 0.1135], ["C", "2i", 0.4052, 0.8043, 0.0001], ["O", "2i", 0.1814, 0.6194, 0.8688], ["Cl", "2i", 0.0312, 0.2964, 0.5364], ["Cl", "2i", 0.2863, 0.4215, 0.2454], ["Cl", "2i", 0.3697, 0.4427, 0.6642], ["Cl", "2i", 0.4524, 0.8025, 0.5563]], "relaxed_in": "r²SCAN+rVV10", "before_relaxation": {"source": "a measured one from the Crystallography Open Database", "space_group": "P-1", "cell": {"a": 7.523, "b": 10.034, "c": 12.393, "alpha": 78.24, "beta": 73.27, "gamma": 73.75}, "sites": [["N", "2i", 0.0793, 0.15, 0.1773], ["N", "2i", 0.1087, 0.1772, 0.948], ["H", "2i", 0.01, 0.7761, 0.6767], ["H", "2i", 0.019, 0.2237, 0.1418], ["H", "2i", 0.0675, 0.2702, 0.801], ["H", "2i", 0.1534, 0.029, 0.4224], ["H", "2i", 0.1628, 0.5681, 0.0292], ["H", "2i", 0.206, 0.4364, 0.9678], ["H", "2i", 0.2104, 0.5678, 0.8146], ["H", "2i", 0.2429, 0.0917, 0.6942], ["H", "2i", 0.3254, 0.8376, 0.333], ["H", "2i", 0.3662, 0.5159, 0.9511], ["H", "2i", 0.3936, 0.8828, 0.782], ["H", "2i", 0.4508, 0.7231, 0.1511], ["H", "2i", 0.4744, 0.7395, 0.9641], ["Sb", "2i", 0.3107, 0.4236, 0.4402], ["C", "2i", 0.0644, 0.1474, 0.2865], ["C", "2i", 0.1281, 0.1867, 0.8376], ["C", "2i", 0.1602, 0.0303, 0.3461], ["C", "2i", 0.1853, 0.0419, 0.1178], ["C", "2i", 0.1992, 0.0546, 0.9992], ["C", "2i", 0.2317, 0.5266, 0.9613], ["C", "2i", 0.234, 0.0791, 0.7719], ["C", "2i", 0.2641, 0.9171, 0.2924], ["C", "2i", 0.2797, 0.9194, 0.1767], ["C", "2i", 0.3103, 0.9404, 0.9407], ["C", "2i", 0.3239, 0.9559, 0.8238], ["C", "2i", 0.3888, 0.8054, 0.1138], ["C", "2i", 0.403, 0.8152, 0.0025], ["O", "2i", 0.1745, 0.6117, 0.8691], ["Cl", "2i", 0.0414, 0.3004, 0.5339], ["Cl", "2i", 0.28, 0.4182, 0.2518], ["Cl", "2i", 0.3883, 0.4457, 0.6609], ["Cl", "2i", 0.4618, 0.798, 0.5572]]}}, "values": {"formation_energy_eV_per_atom": -0.28, "energy_above_hull_meV_per_atom": 178, "cohesive_energy_eV_per_atom": 4.72, "band_gap_eV": 2.62, "gap_is_direct": false, "least_direct_gap_eV": 2.64, "density_g_per_cm3": 1.98, "volume_Å3_per_atom": 11.76, "magnetic_order": "none", "formation_energy_with_spin_orbit_eV_per_atom": -0.279, "band_gap_with_spin_orbit_eV": 2.61, "least_direct_gap_with_spin_orbit_eV": 2.64, "covalent_groups_of_non_metals_per_formula_unit": {"C12H9N2": 1, "CH4O": 1}, "dimensions_of_bonding": 0, "is_polar": false, "nearest_neighbours_Å": {"H–O": 0.97, "N–H": 1.05, "H–C": 1.08, "N–C": 1.32, "C–C": 1.36, "H–Cl": 2.14, "Sb–Cl": 2.43}, "neighbours": {"N1": "1 H at 1.05 Å and 2 C at 1.33 and 1.35 Å (C–N–C 123°)", "N2": "2 C at 1.32 and 1.35 Å (117° apart)", "H1, H3, H4, H5, H6, H8, H9, H10, H11, H12 and H13": "1 C at 1.08 to 1.09 Å", "H2": "1 N at 1.05 Å, facing 1 O at 1.67 Å (N–H···O 155°)", "H7": "1 O at 0.97 Å, facing 1 Cl at 2.14 Å (O–H···Cl 174°)", "Sb": "6 Cl at 2.43 to 3.17 Å [SbCl₆ octahedron, uneven bonds, angles 84 to 98°]", "C1 and C2": "1 H at 1.08 to 1.09 Å, 1 N at 1.32 to 1.33 Å and 1 C at 1.39 to 1.41 Å (N–C–C 120 to 124°)", "C3, C7, C8, C11, C12 and C13": "1 H at 1.08 Å and 2 C at 1.36 to 1.43 Å (C–C–C 119 to 121°)", "C4 and C5": "1 N at 1.35 Å and 2 C at 1.41 to 1.43 Å", "C6": "3 H at 1.09 Å and 1 O at 1.42 Å", "C9 and C10": "3 C at 1.41 to 1.43 Å", "O": "1 H at 0.97 Å and 1 C at 1.42 Å", "Cl1": "2 Sb at 2.55 and 3.17 Å (96° apart)", "Cl2 and Cl4": "1 Sb at 2.43 to 2.45 Å", "Cl3": "1 H at 2.14 Å (bonded to another atom) and 2 Sb at 2.79 and 2.97 Å (Sb–Cl–Sb 93°)"}, "lowest_mixture_of_other_formulas": [{"formula": "C", "share_of_atoms": 0.362}, {"formula": "NH4Cl", "space_group": "P-43m", "share_of_atoms": 0.353, "formation_energy_eV_per_atom": -0.706, "structure_is_from": "the Materials Project"}, {"formula": "(H3O)Cl·3H2O", "space_group": "P2_1", "share_of_atoms": 0.103, "formation_energy_eV_per_atom": -1.045, "structure_is_by_analogy": true}, {"formula": "CH4", "space_group": "I-43m", "share_of_atoms": 0.101, "formation_energy_eV_per_atom": -0.258, "structure_is_from": "the Materials Project"}, {"formula": "SbCl3", "space_group": "Pnma", "share_of_atoms": 0.069, "formation_energy_eV_per_atom": -1.099, "structure_is_from": "the Materials Project"}, {"formula": "Sb", "share_of_atoms": 0.012}], "energy_above_that_mixture_meV_per_atom": 178}, "measured": ["Measured at 298 K: a = 7.523 Å, b = 10.034 Å, c = 12.393 Å, α = 78.24°, β = 73.27° and γ = 73.75° (Acta Crystallographica E, 2007; COD 2214849). The relaxed volume is 6.2% smaller. In the measured cell, the relaxed fractional coordinates put every atom but H within 0.15 Å of its measured place, and every H within 0.29 Å. A measured place of H is often rough, above all where it was found with X-rays, which hardly see H and put it too near the atom that it is bonded to."], "notes_on_the_results": {"notes": ["DFT reaches this structure both by itself and after a learned potential has taken the relaxation's first steps. No distortion of lower symmetry was looked for, except any that an order of spins or orbitals brings, so the crystal may be unstable against one.", "Its volume ends 6% smaller than in the measured structure from which it began. The calculation leaves out thermal and zero-point expansion.", "Through its 6 Cl, Sb shares edges with 2 Sb. That count leaves out N, C and O.", "The strongest bonds, judged by their lengths, form separate C₁₂H₉N₂, Sb₂Cl₈ and CH₄O groups, and the shortest contact between those is H–O at 1.67 Å. Between atoms other than H it is N–O at 2.66 Å.", "The formation energy is relative to N₂ molecules, H₂ molecules, rhombohedral Sb, graphite, O₂ molecules and Cl₂ molecules.", "No moments survive from a start with parallel spins.", "The band gap is indirect, from a point near k = (−0.2, 0.16, 0.02) to the zone-boundary point k = (0.5, 0.5, 0). The least direct gap lies at a point near k = (−0.28, 0.32, 0.09). Here k is in the reciprocal axes of the conventional cell."]}, "run_times": {"relaxation_and_ground_state": ["The learned potential PET-MAD, first guess at the structure, which DFT may not use (68 atoms): 54 s on 4 vCPUs (AMD EPYC).", "r²SCAN+rVV10 single point, 3 runs (68 atoms, 12 k-points): from 11 s to 17 s (both of those: spin-polarised) on 16 vCPUs, summing to 43 s.", "r²SCAN+rVV10 relaxation, 3 runs (68 atoms): from 55 s (12 k-points, 13 steps) to 65 s (56 k-points, 2 steps) on 16 vCPUs (Intel Xeon), summing to 3.0 min.", "r²SCAN+rVV10 single point with band energies, 3 runs (68 atoms, 16 k-points): from 17 s (bands at 52 k-points) to 41 s (bands at 30 k-points) on 16 vCPUs, summing to 76 s.", "r²SCAN+rVV10+SOC single point with band energies (68 atoms, 12 k-points, bands at 13 k-points): 41 s on 16 vCPUs (Intel Xeon).", "Together these used 95 vCPU-minutes."]}}